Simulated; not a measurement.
{"formula": "ZnGaAlTe3Se", "space_group": "P1", "property": "large polarons", "method": {"name": "r²SCAN+rVV10, by Fröhlich's model and Feynman's solution of it, from the band masses, the Born charges and the vibrations at Γ, with the response to a field in r²SCAN", "program": "dft", "known_error": "In our tests on six simple semiconductors and halides, the electrons' coupling lay within 20% of the value that follows from measurements in five (listed by Devreese, arXiv:cond-mat/0004497) and was half of it in CuCl (whose measured phonon we took from memory), and holes, edges of d or f bands and compounds of Pb, Bi or Po weren't tested."}, "notes": ["Spin–orbit coupling is left out. Where an edge is made of the levels of Te or Se, other than s levels, it can change that carrier's mass severalfold, and the other values change with the mass.", "Masses are in electron masses, at the polar phonons' energy from each band edge, and α is the Fröhlich coupling. The model leaves out short-range forces, which can trap a carrier whatever its α.", "Here k is in the reciprocal vectors of the cell that is given.", "The remaining notes are on the crystal's structure and ground state.", "The gap in r²SCAN+rVV10 is typically 20 to 30% too narrow, by our tests.", "With spin–orbit coupling a gap in r²SCAN+rVV10 is usually too narrow, so it needn't be nearer the real one than the gap without."], "values": {"electron_frohlich_coupling": 0.458, "electron_polaron_binding_meV": 13, "electron_polaron_mass_m_e": 0.44, "hole_frohlich_coupling": 0.576, "hole_polaron_binding_meV": 16, "hole_polaron_mass_m_e": 0.56, "mean_longitudinal_polar_phonon_meV": 28}, "structure": {"cell": {"a": 5.88, "b": 5.888, "c": 7.097, "alpha": 114.34, "beta": 113.47, "gamma": 90.9}, "sites": [["Zn", "1a", 0, 0, 0], ["Ga", "1a", 0.7545, 0.2795, 0.5137], ["Al", "1a", 0.5208, 0.5218, 0.9972], ["Te", "1a", 0.1401, 0.1224, 0.7361], ["Te", "1a", 0.3795, 0.8783, 0.2717], ["Te", "1a", 0.9107, 0.4169, 0.2707], ["Se", "1a", 0.6247, 0.6392, 0.7482]], "relaxed_in": "r²SCAN+rVV10", "starting_structure": "a calculated one from the Open Quantum Materials Database"}, "ground_state": {"method": "r²SCAN+rVV10", "program": "dft", "energy_above_hull_meV_per_atom": 27, "magnetic_order": "none"}, "notes_on_the_results": {"notes": ["ε∞ is 7.74 and ε₀ is 10.3, and 1/ε∞ − 1/ε₀, as a mean over directions, is 0.0322. The longitudinal polar modes that screen most lie between 18 and 43 meV.", "Electrons, at the zone-boundary point k = (0, 0, 0.5): the conductivity mass is 0.41, and α uses ⟨√m⟩² = 0.40. Summed over the polar modes, α is 0.46, and with a mean phonon of 28 meV the length √(ħ/2mω) is 18.2 Å. The polaron is bound by 13.1 meV, and its mass is 0.44.", "Holes, at Γ: the conductivity mass is 0.48, and α uses ⟨√m⟩² = 0.62, over 2 bands. Summed over the polar modes, α is 0.58, and with a mean phonon of 28 meV the length √(ħ/2mω) is 14.7 Å. The polaron is bound by 16.4 meV, and its mass is 0.56. With the band's anisotropy, the coupling adds to the polaron's mass, to first order, as α = 0.89 would in a round band. By direction and band, the masses run from about 0.12 to 6.1 or more, so one mass stands for them only roughly.", "Each band within 0.12 eV of an edge is calculated out to 0.4 Å⁻¹ from it, and interpolated smoothly between the calculated directions. The conductivity mass is from the carriers' mean squared speed in those bands, by Boltzmann's weights. Their kT is set to two fifths of the phonons' energy, so that a parabolic band's current would be carried at that energy.", "For the coupling and the range of masses, a band is taken as a parabola in each direction, which understates α and the polaron's mass where it flattens further out. Where it doesn't reach the phonons' energy, the parabola is fitted where it comes nearest to that, and is rough. In the coupling, a split-off band counts by its Boltzmann factor at 300 K, or is left out if it's over 0.04 eV away and flat in some direction. A polaron's mass is the conductivity mass times the factor that Feynman's whole solution gives for the ellipsoid that best fits its band."]}, "run_times": {"this_property": ["r²SCAN+rVV10 finite-difference Γ-point phonons with their ground state (7 atoms, 96 k-points): 2.1 min on 16 vCPUs (AMD EPYC).", "r²SCAN DFPT permittivity and Born charges with their ground state (7 atoms, 96 k-points, 180-point k-mesh for the density and further k-points of its own for the field's response): 63 s on 16 vCPUs (AMD EPYC).", "r²SCAN+rVV10 single point with band energies, 2 runs (7 atoms, 4×4×4 k-mesh, bands at 189 k-points): 11 to 13 s each on 16 vCPUs.", "r²SCAN+rVV10 single point with band energies, 3 runs (7 atoms, 4×4×4 k-mesh): from 30 s (bands at 1 k-point) to 35 s (bands at 15 k-points) on 4 vCPUs (Intel Xeon), summing to 97 s.", "r²SCAN+rVV10 single point with band energies (7 atoms, 4×4×4 k-mesh, bands at 190 k-points): 95 s on 4 vCPUs (Intel Xeon).", "Together these used 70 vCPU-minutes."]}}